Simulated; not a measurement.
{"formula": "La2Ni2Pd", "space_group": "P4/mbm", "property": "electric field gradients and quadrupole couplings", "method": {"name": "r²SCAN", "program": "our DFT code", "known_error": "In our tests on 74 crystals, 83 quadrupole couplings of various elements lay typically 10% from the measured ones, and within 25% four times in five, though small ones can be far off."}, "notes": ["The gradients are for atoms at rest. Vzz is the tensor's principal value of largest size. A coupling is the size of eQVzz/h, for the isotope's tabulated quadrupole moment Q (Stone, IAEA, INDC(NDS)-0833, 2021).", "The gradient at Pd is what is left of large parts that cancel. In our repeats of gradients over 0.3 × 10²¹ V/m² that passed our other checks, our DFT code's and VASP's sizes differed by over a quarter at 3 of 36 sites of Pd and 12 of 55 of Pt.", "The gradient at Ni is less sure than the known error says. In our repeats of gradients over 0.3 × 10²¹ V/m² that passed our other checks, our DFT code's and VASP's sizes differed by over a quarter at 17 of 48 sites of Ni and 12 of 44 of Ir, against 4% of all others."], "caution": "Some of these results are doubtful; see the notes after them.", "values": {"sites": {"La": {"Vzz_1e21_V_per_m2": -8.03, "asymmetry": 0.87, "Vzz_axis": "along c", "isotope": "139La", "quadrupole_coupling_size_MHz": 40.0, "highest_NQR_line_MHz": 7.87}, "Ni": {"Vzz_1e21_V_per_m2": 6.37, "asymmetry": 0.1, "isotope": "61Ni", "quadrupole_coupling_size_MHz": 24.9, "highest_NQR_line_MHz": 12.5}, "Pd": {"Vzz_1e21_V_per_m2": 7.71, "asymmetry": 0.0, "isotope": "105Pd", "quadrupole_coupling_size_MHz": 123, "highest_NQR_line_MHz": 36.9}}}, "structure": {"cell": {"a": 7.293, "c": 3.863}, "sites": [["La", "4g", 0.1845, 0.6845, 0], ["Ni", "4h", 0.3841, 0.8841, 0.5], ["Pd", "2b", 0, 0, 0.5]], "relaxed_in": "r²SCAN", "starting_structure": "a calculated one from the Alexandria database"}, "ground_state": {"method": "r²SCAN", "program": "our DFT code", "energy_above_hull_meV_per_atom": 90, "magnetic_order": "none"}, "notes_on_the_results": {"notes": ["At Ni and Pd, a coarser mesh of k-points may change the gradient by up to a quarter, or by 0.04 × 10²¹ V/m² where it is small.", "Where the asymmetry is near 1, Vzz's sign and axis say little."]}, "run_times": {"this_property": ["Our DFT code, r²SCAN single point with electric field gradients (10 atoms, 1,944 k-points): 24 s on 16 vCPUs (AMD EPYC).", "Our DFT code, r²SCAN single point with electric field gradients (10 atoms, 900 k-points): 64 s on 4 vCPUs (Intel Xeon).", "Together these used 11 vCPU-minutes."]}}